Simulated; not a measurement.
{"formula": "Y3Ge4", "space_group": "Cmcm", "property": "electric field gradients and quadrupole couplings", "method": {"name": "r²SCAN", "program": "dft", "known_error": "In our tests on 74 crystals, 83 quadrupole couplings of various elements lay typically 10% from the measured ones, and within 25% four times in five, though small ones can be far off."}, "notes": ["The gradients are for atoms at rest. Vzz is the tensor's principal value of largest size. A coupling is the size of eQVzz/h, for the isotope's tabulated quadrupole moment Q (Stone, IAEA, INDC(NDS)-0833, 2021). A site's number counts its element's sites in the structure's order."], "caution": "Some of these results are doubtful; see the notes after them.", "values": {"sites": {"Y1": {"Vzz_1e21_V_per_m2": 1.33, "asymmetry": 0.23}, "Y2": {"Vzz_1e21_V_per_m2": 2.08, "asymmetry": 0.38}, "Ge1": {"Vzz_1e21_V_per_m2": -19.9, "asymmetry": 0.91, "Vzz_axis": "at 89° to its shortest bond (to Ge)", "isotope": "73Ge", "quadrupole_coupling_size_MHz": 94.3, "highest_NQR_line_MHz": 14.6}, "Ge2": {"Vzz_1e21_V_per_m2": -5.32, "asymmetry": 0.86, "Vzz_axis": "along a", "isotope": "73Ge", "quadrupole_coupling_size_MHz": 25.2, "highest_NQR_line_MHz": 3.94}, "Ge3": {"Vzz_1e21_V_per_m2": 13.9, "asymmetry": 0.87, "Vzz_axis": "towards a neighbouring Ge", "isotope": "73Ge", "quadrupole_coupling_size_MHz": 65.8, "highest_NQR_line_MHz": 10.3}}}, "structure": {"cell": {"a": 4.075, "b": 10.672, "c": 14.267}, "sites": [["Y", "4c", 0, 0.0461, 0.25], ["Y", "8f", 0, 0.3309, 0.0965], ["Ge", "4a", 0, 0, 0], ["Ge", "4c", 0, 0.7731, 0.25], ["Ge", "8f", 0, 0.3797, 0.6091]], "relaxed_in": "r²SCAN", "starting_structure": "a calculated one from the Materials Project"}, "ground_state": {"method": "r²SCAN", "program": "dft", "energy_above_hull_meV_per_atom": 0, "magnetic_order": "none"}, "notes_on_the_results": {"notes": ["By Löwdin's projections, Ge1's p orbital along the axis of Vzz holds 1.18 electrons, and the two across it 0.76 each on average; Ge2's p orbital along the axis of Vzz holds 1.13 electrons, and the two across it 0.97 each on average; Ge3's p orbital along the axis of Vzz holds 0.81 electrons, and the two across it 1.11 each on average. These counts move charge from anions to cations, so they compare only between sites with like neighbours, and to about 0.03 electron. They can explain a change of tens of percent in a gradient, but no smaller one.", "At Y1 and Y2, a coarser mesh of k-points may change the gradient by up to a quarter, or by 0.04 × 10²¹ V/m² where it is small.", "Where the asymmetry is near 1, Vzz's sign and axis say little."]}, "run_times": {"this_property": ["r²SCAN single point with electric field gradients, 2 runs (14 atoms): 12 s (288 k-points) and 29 s (648 k-points) on 16 vCPUs (Intel Xeon).", "r²SCAN single point (14 atoms, 288 k-points): 16 s on 16 vCPUs (Intel Xeon).", "Together these used 15 vCPU-minutes."]}}